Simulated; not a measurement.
{"formula": "La5ZnSi3", "space_group": "P-62m", "property": "relaxed structure and formation energy", "method": {"name": "r²SCAN", "program": "dft", "known_error": "On alloys and other crystals with few anions or none in our tests, it missed measured formation enthalpies by 0.05 eV per atom and volumes by 1.5% on average. Its competing phases and elements may have used any of our builds. Put on one zero, their energies agreed within 0.13 meV per atom in nine of ten, but about one magnetic run in fifty ended in another state."}, "notes": ["A learned potential took the relaxation's first steps, and DFT finished it. No distortion of lower symmetry was looked for, except any that an order of spins or orbitals brings, so the crystal may be unstable against one.", "The hull is built from a list of measured and predicted phases of these elements, in the same method. Most of those were relaxed by a learned potential and then loosely by DFT, which in a few left the potential's cell as it was.", "The states at the Fermi level are averaged over about 0.1 eV.", "A label such as La1 counts that element's sites, in the structure's order.", "The formation energy is relative to double hcp La, hcp Zn and diamond Si.", "r²SCAN can give a metal moments that are too large, or that the real one lacks, and can choose the wrong order."], "values": {"formation_energy_eV_per_atom": -0.564, "energy_above_hull_meV_per_atom": 102, "cohesive_energy_eV_per_atom": 4.47, "band_gap_eV": 0.0, "states_at_fermi_level_per_eV_per_atom": 0.71, "unenhanced_sommerfeld_coefficient_mJ_per_K2_per_mol_of_atoms": 1.68, "density_g_per_cm3": 5.65, "volume_Å3_per_atom": 27.55, "magnetic_order": "ferromagnetic", "kind_of_order_is_decided_in_this_method": true, "net_moment_μB_per_formula_unit": 1.9, "dimensions_of_bonding": 3, "is_polar": false, "nearest_neighbours_Å": {"Zn–Zn": 2.68, "La–Si": 3.08, "La–Zn": 3.08, "La–La": 3.14}, "neighbours": {"La1": "5 Si (2 at 3.13, 1 at 3.25 and 2 at 3.46 Å), 2 Zn at 3.20 Å and 4 La at 3.76 Å", "La2": "2 Zn at 3.08 Å, 5 Si (2 at 3.08, 1 at 3.15 and 2 at 3.43 Å) and 4 La at 3.70 Å", "La3": "8 La (1 at 3.14 and 7 at 3.57 to 3.76 Å) and 6 Si (3 at 3.29 and 3 at 3.46 Å)", "Zn": "1 Zn at 2.68 Å and 6 La (3 at 3.08 and 3 at 3.20 Å)", "Si1": "9 La at 3.13 to 3.43 Å", "Si2": "9 La (2 at 3.08, 1 at 3.15 and 6 at 3.46 Å)"}, "shortest_distances_of_other_pairs_Å": {"Zn–Si": 3.58}, "lowest_mixture_of_other_formulas": [{"formula": "La4Si3", "space_group": "I-43d", "share_of_atoms": 0.778, "formation_energy_eV_per_atom": -0.762, "structure_is_by_analogy": true}, {"formula": "LaZn", "space_group": "Pm-3m", "share_of_atoms": 0.222, "formation_energy_eV_per_atom": -0.329, "structure_is_from": "the Materials Project"}], "energy_above_that_mixture_meV_per_atom": 102}, "structure": {"cell": {"a": 9.238, "c": 6.709}, "sites": [["La", "3f", 0.2686, 0, 0], ["La", "3g", 0.6997, 0, 0.5], ["La", "4h", "1/3", "2/3", 0.2339], ["Zn", "2e", 0, 0, 0.3004], ["Si", "3f", 0.6199, 0, 0], ["Si", "3g", 0.3591, 0, 0.5]], "relaxed_in": "r²SCAN", "before_relaxation": {"source": "a guess, made by putting other elements into another crystal's structure, and relaxing or resizing it with learned potentials", "space_group": "P6_3/mcm", "cell": {"a": 9.154, "c": 6.771}, "sites": [["La", "4d", "1/3", "2/3", 0], ["La", "6g", 0.2799, 0, 0.25], ["Zn", "2b", 0, 0, 0], ["Si", "6g", 0.6253, 0, 0.25]]}}, "notes_on_the_results": {"notes": ["The crystal's relaxation began in space group P6_3/mcm with 18 atoms in the primitive cell, and didn't keep that symmetry.", "Another structure of this formula, one built by analogy with a form of La₅ZnPb₃, in space group P6_3/mcm, lies 6 meV per atom above the crystal."]}, "run_times": {"relaxation_and_ground_state": ["The learned potential PET-MAD, first guess at the structure, which DFT may not use (18 atoms): 11 s on 4 vCPUs (Intel Xeon).", "r²SCAN single point, 2 runs (18 atoms): 34 s (150 k-points, light settings) and 51 s (36 k-points, spin-polarised) on 4 vCPUs (Intel Xeon).", "r²SCAN single point, 22 runs (spin-polarised): from 10 s (18 atoms, 150 k-points, light settings) to 2.5 min (36 atoms, 108 k-points, light settings) on 16 vCPUs, summing to 21 min.", "r²SCAN relaxation, 4 runs (spin-polarised): from 33 s (18 atoms, 96 k-points, 6 steps) to 4.7 min (36 atoms, 48 k-points, 10 steps) on 16 vCPUs, summing to 9.2 min.", "r²SCAN single point (18 atoms, 150 k-points, spin-polarised, light settings): 80 s on 16 vCPUs (Intel Xeon).", "r²SCAN single point with band energies (18 atoms, 216 k-points, bands at 68 k-points, spin-polarised): 3.7 min on 16 vCPUs (Intel Xeon).", "Together these used 9.5 vCPU-hours."]}}